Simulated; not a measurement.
{"property": "core-level binding energies and their shifts (XPS)", "surface": "hydroxylated monoclinic HfO₂(-111), with 2.3 terminal OH and 2.3 bridging OH per nm²", "species": "Cr(CO)6 (hexacarbonylchromium), adsorbed whole. 1 of its O is bonded to 2 Hf of the surface; 1 of its C is bonded to 1 O of the surface; 2 of its O are each bonded to 1 Hf of the surface. It accepts 1 hydrogen bond. Within the slab 1 Hf–O and 1 O–H bonds opened and 1 O–H bond formed.", "structure_from": "r²SCAN+rVV10 in our DFT code relaxed it, after a search with a learned potential. It's the lowest structure found in which the adsorbate stays whole, and its reactions, which may lead lower, weren't searched for. In that functional it lies at -1.23 eV from the clean slab and the free adsorbate.", "series": ["Core levels after adsorption of the metal carbonyls on hydroxylated monoclinic HfO₂(-111), with 2.3 terminal OH and 2.3 bridging OH per nm², changing the metal", "Core levels after adsorption of Cr(CO)6 on hydroxylated crystalline oxides, changing the oxide", "Core levels after adsorption of Cr(CO)6 on the metals, nitrides and oxides that meet in selective deposition, changing the surface", "Core levels after adsorption of Cr(CO)6 on monoclinic HfO₂(-111), changing how the surface is ended"], "slab": "The slab was cut from the bulk crystal, with 3 trilayers, of which the lowest is held. Water was split on it, at places that were sought with the learned potential PET-MAD and ranked in r²SCAN+rVV10. Its back has the same ending, which is held too. Here its cell has 12 H, 84 O, 36 Hf, Cr and 6 C in all, on 1.31 nm², which makes 0.76 of the added species per nm². A terminal OH can lean over to bridge two Hf at almost no change of energy, so an adsorbate can move it. On the like face of ZrO₂ every OH is bridging.", "definition": "A binding energy is the energy that takes one electron out of that atom's core shell, with the other electrons relaxed and the nuclei held, as in the main line of an X-ray photoelectron spectrum (XPS). It counts from the clean face's vacuum level, with the substrate's own lines held where they are on the clean face, as spectra are aligned in practice. A measured spectrum counts from the sample's Fermi level, and so lies several eV lower, so it's the distances between the lines here, the substrate's included, that compare with one. A shift is this line less the other, so that a positive one is a higher binding energy. Its initial-state part is the change in the depth of the shell's Kohn–Sham level without a hole, and its final-state part is the rest, which is negative where the hole is better screened. Satellites, multiplets and vibrations are left out.", "method": "Plane-wave PAW DFT in VASP 6.6.1, in r²SCAN, HSE06 and PBEsol, all on that one structure, with a cutoff of 450 eV, real-space projectors, Gaussian smearing of 0.05 eV, the Γ point, and the Coulomb kernel cut off across the vacuum. The PAW files are H, O, Hf_sv_GW, Cr_sv and C. Each energy is the difference of two self-consistent total energies, with and without the hole (ΔSCF). The hole is spherical and has no spin, and the rest of the core is frozen. The runs have no spin. The electron leaves the slab. Our own classical correction turns the thin slab, with a hole in every cell, into a thick solid with one hole. It treats the hole as a charge in a layered dielectric (after Komsa and Pasquarello, Phys. Rev. Lett. 110, 095505, 2013), whose permittivity is the slab's own answer to a field in r²SCAN. With a hole the bands' fillings are held, with few or no empty bands, so VASP's warnings of too few bands and of their order are expected. The energy is minimised until a step gains under 3 meV, or for at most 16 steps (twice, if those still gain over 30), in PBEsol from the ground state's orbitals, and then in each other functional from the last one's. That aims at the state which grows out of the ground state, though where the hole pulls an empty level down, electrons can drift into it. Charges are Bader's, from critic2, and count the hole's own. They're only a rough guide to a shift, since a hole makes its atom's basin swell, and the border between two atoms of one element moves easily. So a species' gain of Bader electrons overstates what the hole draws from the slab, most of all where its atom is bonded to the surface. A bond here is a distance within about 0.4 Å of the sum of two covalent radii.", "scale": "The calculation gives only differences, so each functional is made to match one measured line of each element, which no shift depends on: Cr 2p3/2 at 574.26 eV from the Fermi level in chromium (as given by NIST Technical Note 1289), with HSE06 made to match r²SCAN on Cr(CO)6 gas instead; O 1s at 539.9 eV in H2O gas (as given by Ozaki et al., 2016); C 1s at 290.84 eV in CH4 gas (as given by Wang and Chong, 2025); Hf 4f7/2 at 14.2 eV from the Fermi level in hafnium (as given by the X-Ray Data Booklet), with HSE06 made to match r²SCAN on HfCl4 gas instead. ", "known_errors": "Our lab check was on OH, water and small molecules on oxides, half of them on TiO₂. r²SCAN missed 14 measured shifts between two lines of one element in one sample by 0.30 eV on average, or 11% of their mean size (HSE06 by 0.31 eV and PBEsol by 0.29 eV), and by 1.1 at most, and had the right sign in 14 of the 14 of 0.2 eV or more. It missed 4 distances between lines of unlike elements by 0.34 eV on average, or 0.16% (HSE06 by 0.26 eV and PBEsol by 0.53 eV), and by 0.5 at most. That met our own marks. It had no case like this one, with such a species on this sort of substrate, so these values' errors may be larger. A transition metal's own line in a compound is less sure: r²SCAN missed 6 measured shifts of Ti, Cr, Fe and Co between gases by 0.45 eV on average, or 18% (HSE06 by 0.30 eV). The scale of Cr and Hf is set in a metallic crystal, and carries over to other materials less well. On such scales r²SCAN's binding energies of gases were off from measurements by -0.1 to +0.1 eV for Sn, -1.2 to -0.3 eV for Ti, -1.1 to -0.3 eV for Cr, +0.3 to +0.4 eV for Fe and +0.2 to +0.9 eV for Co (at most 0.3%), and no other element was tested. A distance between such a line and another element's has that error too, and shifts between like compounds should be surer. On the molecules by which we chose the PAW files, r²SCAN's shifts differed on average from those of all-electron PySCF, whose whole core relaxes, by 0.07 eV for Cr (1%; 2 molecules; 0.01 eV in the final-state part alone), 0.03 eV for O (2%; 8 molecules; 0.05 eV in the final-state part alone), 0.05 eV for C (1%; 10 molecules; 0.03 eV in the final-state part alone) and 0.04 eV for Hf (2%; 3 molecules; 0.25 eV in the final-state part alone). In tests on a few insulators and semiconductors, a line moved by 0.03 eV on average and 0.16 at most with the holes twice as far apart, at the same coverage (21 holes, in PBEsol); by 0.03 eV on average and 0.10 at most with a thicker slab (9 holes, in PBEsol); by 0.01 eV on average and 0.08 at most with a finer k-mesh (15 holes, in PBEsol); by 0.03 eV on average and 0.13 at most with a cutoff of 600 eV and exact projectors (9 holes, in r²SCAN). Between our thin slabs of one compound, the distance of the substrate's own lines from each other varies by up to about 0.4 eV (0.7 in SrTiO₃). No shift of a surface species from a free molecule was checked against measurements, and such a one also has the error of the face's vacuum level. The lines are for this coverage, and include the field of the species in the other cells. In three PBEsol tests outside metals, a quarter of the coverage moved a line by 0.14 to 0.37 eV, or 14 to 27% of the species' change to the vacuum level. A line also depends on its structure: bonds 0.02 Å shorter moved one molecule's Hf 4f by 0.22 eV.", "substrate": {"about": "Its own lines are of a hole on one atom near the clean slab's middle, which is only 5 Å under its outermost atoms, moved by their initial-state shifts to the mean of that element's atoms there.", "binding_energy_eV": {"Hf 4f7/2": {"r²SCAN": 21.33, "HSE06": 21.31, "PBEsol": 20.97}, "O 1s": {"r²SCAN": 535.2, "HSE06": 535.2, "PBEsol": 535.35}}, "standard_deviation_of_those_atoms'_levels_in_r²SCAN_eV": {"Hf": 0.05, "O": 0.21}, "electronic_permittivity_in_the_slab's_middle_in_r²SCAN": 4.5, "change_of_the_vacuum_level_from_the_clean_face's_in_r²SCAN_eV": 0.42}, "lines": [{"line": "Cr 2p3/2", "atom": "Cr1", "which_is": "Cr in Cr(CO)6, bonded to 6 C", "atoms_like_it_with_itself": 1, "bond_lengths_ang": {"C": [1.84, 1.85, 1.87, 1.88, 1.91, 2.07]}, "height_over_the_clean_face's_outermost_heavy_atom_ang": 2.0, "binding_energy_eV": {"r²SCAN": 579.93, "HSE06": 580.05, "PBEsol": 579.88}, "shifts": [{"from": "free Cr(CO)6's Cr bonded to 6 C", "eV": {"r²SCAN": -1.73, "HSE06": -1.62, "PBEsol": -1.82}, "initial-state_part_in_r²SCAN_eV": -0.59, "final-state_part_in_r²SCAN_eV": -1.14}], "in_r²SCAN": {"bader_charge_without_and_with_the_hole_e": [1.22, 0.98], "species'_gain_of_bader_electrons_with_the_hole": 0.18, "correction_for_the_hole's_images_already_included_eV": 2.85}}, {"line": "O 1s", "atom": "O2", "which_is": "O in Cr(CO)6, bonded to C, and to 2 Hf of the surface", "atoms_like_it_with_itself": 1, "bond_lengths_ang": {"C": [1.32], "surface Hf": [2.11, 2.29]}, "height_over_the_clean_face's_outermost_heavy_atom_ang": -0.7, "doubt": "Its energy was slow to settle, probably as electrons drifted into a level that the hole pulls down. So every functional's value may include some or all of that transfer, and a measured line may be split, or lie higher. ", "binding_energy_eV": {"r²SCAN": 536.78, "HSE06": 536.75, "PBEsol": 536.86}, "shifts": [{"from": "the substrate's own line", "eV": {"r²SCAN": 1.58, "HSE06": 1.56, "PBEsol": 1.52}, "initial-state_part_in_r²SCAN_eV": 1.06, "final-state_part_in_r²SCAN_eV": 0.52}, {"from": "free Cr(CO)6's O bonded to C", "eV": {"r²SCAN": -3.13, "HSE06": -3.15, "PBEsol": -3.04}, "initial-state_part_in_r²SCAN_eV": -1.83, "final-state_part_in_r²SCAN_eV": -1.3}], "in_r²SCAN": {"bader_charge_without_and_with_the_hole_e": [-1.3, -0.78], "species'_gain_of_bader_electrons_with_the_hole": 0.28, "correction_for_the_hole's_images_already_included_eV": 2.61}}, {"line": "C 1s", "atom": "C3", "which_is": "C in Cr(CO)6, bonded to O and Cr, and to O of the surface", "atoms_like_it_with_itself": 1, "bond_lengths_ang": {"O": [1.32], "Cr": [2.07], "surface O": [1.28]}, "height_over_the_clean_face's_outermost_heavy_atom_ang": 0.5, "doubt": "Its energy was slow to settle, probably as electrons drifted into a level that the hole pulls down. So every functional's value may include some or all of that transfer, and a measured line may be split, or lie higher. ", "binding_energy_eV": {"r²SCAN": 292.35, "HSE06": 292.62, "PBEsol": 292.37}, "shifts": [{"from": "free Cr(CO)6's C bonded to O and Cr", "eV": {"r²SCAN": -1.22, "HSE06": -1.3, "PBEsol": -1.19}, "initial-state_part_in_r²SCAN_eV": 0.23, "final-state_part_in_r²SCAN_eV": -1.45}], "in_r²SCAN": {"bader_charge_without_and_with_the_hole_e": [1.27, 0.41], "species'_gain_of_bader_electrons_with_the_hole": 0.82, "correction_for_the_hole's_images_already_included_eV": 2.73}}, {"line": "O 1s", "atom": "O4", "which_is": "O in Cr(CO)6, bonded to C, and to Hf of the surface", "atoms_like_it_with_itself": 2, "bond_lengths_ang": {"C": [1.17], "surface Hf": [2.58]}, "height_over_the_clean_face's_outermost_heavy_atom_ang": 0.6, "binding_energy_eV": {"r²SCAN": 538.2, "HSE06": 538.18, "PBEsol": 538.14}, "shifts": [{"from": "the substrate's own line", "eV": {"r²SCAN": 2.99, "HSE06": 2.98, "PBEsol": 2.8}, "initial-state_part_in_r²SCAN_eV": 2.48, "final-state_part_in_r²SCAN_eV": 0.51}, {"from": "free Cr(CO)6's O bonded to C", "eV": {"r²SCAN": -1.72, "HSE06": -1.73, "PBEsol": -1.76}, "initial-state_part_in_r²SCAN_eV": -0.41, "final-state_part_in_r²SCAN_eV": -1.31}], "in_r²SCAN": {"bader_charge_without_and_with_the_hole_e": [-1.24, -0.76], "species'_gain_of_bader_electrons_with_the_hole": 0.16, "range_of_the_like_atoms'_initial-state_shifts_from_this_one_eV": [0.0, 0.07], "correction_for_the_hole's_images_already_included_eV": 2.79}}, {"line": "O 1s", "atom": "O5", "which_is": "O in Cr(CO)6, bonded to C", "atoms_like_it_with_itself": 1, "bond_lengths_ang": {"C": [1.15]}, "height_over_the_clean_face's_outermost_heavy_atom_ang": 4.3, "binding_energy_eV": {"r²SCAN": 538.03, "HSE06": 538.07, "PBEsol": 537.99}, "shifts": [{"from": "the substrate's own line", "eV": {"r²SCAN": 2.83, "HSE06": 2.87, "PBEsol": 2.64}, "initial-state_part_in_r²SCAN_eV": 2.07, "final-state_part_in_r²SCAN_eV": 0.76}, {"from": "free Cr(CO)6's O bonded to C", "eV": {"r²SCAN": -1.88, "HSE06": -1.84, "PBEsol": -1.91}, "initial-state_part_in_r²SCAN_eV": -0.82, "final-state_part_in_r²SCAN_eV": -1.06}], "in_r²SCAN": {"bader_charge_without_and_with_the_hole_e": [-1.15, -0.68], "species'_gain_of_bader_electrons_with_the_hole": 0.16, "correction_for_the_hole's_images_already_included_eV": 2.97}}, {"line": "O 1s", "atom": "O6", "which_is": "O in Cr(CO)6, bonded to C", "atoms_like_it_with_itself": 2, "bond_lengths_ang": {"C": [1.14]}, "height_over_the_clean_face's_outermost_heavy_atom_ang": 4.0, "doubt": "Its energy was slow to settle, probably as electrons drifted into a level that the hole pulls down. So every functional's value may include some or all of that transfer, and a measured line may be split, or lie higher. ", "binding_energy_eV": {"r²SCAN": 538.48, "HSE06": 538.53, "PBEsol": 538.4}, "shifts": [{"from": "the substrate's own line", "eV": {"r²SCAN": 3.27, "HSE06": 3.34, "PBEsol": 3.06}, "initial-state_part_in_r²SCAN_eV": 2.44, "final-state_part_in_r²SCAN_eV": 0.83}, {"from": "free Cr(CO)6's O bonded to C", "eV": {"r²SCAN": -1.44, "HSE06": -1.37, "PBEsol": -1.5}, "initial-state_part_in_r²SCAN_eV": -0.45, "final-state_part_in_r²SCAN_eV": -0.99}], "in_r²SCAN": {"bader_charge_without_and_with_the_hole_e": [-1.14, -0.68], "species'_gain_of_bader_electrons_with_the_hole": 0.14, "correction_for_the_hole's_images_already_included_eV": 2.95}}, {"line": "C 1s", "atom": "C7", "which_is": "C in Cr(CO)6, bonded to O and Cr", "atoms_like_it_with_itself": 5, "bond_lengths_ang": {"O": [1.16], "Cr": [1.87]}, "height_over_the_clean_face's_outermost_heavy_atom_ang": 2.2, "doubt": "Its energy was slow to settle, probably as electrons drifted into a level that the hole pulls down. So every functional's value may include some or all of that transfer, and a measured line may be split, or lie higher. ", "binding_energy_eV": {"r²SCAN": 291.89, "HSE06": 292.29, "PBEsol": 291.85}, "shifts": [{"from": "free Cr(CO)6's C bonded to O and Cr", "eV": {"r²SCAN": -1.67, "HSE06": -1.63, "PBEsol": -1.71}, "initial-state_part_in_r²SCAN_eV": -0.34, "final-state_part_in_r²SCAN_eV": -1.33}], "in_r²SCAN": {"bader_charge_without_and_with_the_hole_e": [0.89, 0.31], "species'_gain_of_bader_electrons_with_the_hole": 0.17, "range_of_the_like_atoms'_initial-state_shifts_from_this_one_eV": [-0.4, 0.1], "correction_for_the_hole's_images_already_included_eV": 2.85}}, {"line": "Hf 4f7/2", "atom": "Hf8", "which_is": "surface Hf bonded to 6 O, and to O of the species", "atoms_like_it_with_itself": 4, "bond_lengths_ang": {"O": [2.01, 2.12, 2.12, 2.13, 2.14, 2.25], "species O": [2.46]}, "height_over_the_clean_face's_outermost_heavy_atom_ang": -1.9, "doubt": "Its energy was slow to settle, probably as electrons drifted into a level that the hole pulls down. So every functional's value may include some or all of that transfer, and a measured line may be split, or lie higher. ", "binding_energy_eV": {"r²SCAN": 21.41, "HSE06": 21.41, "PBEsol": 21.06}, "shifts": [{"from": "the substrate's own line", "eV": {"r²SCAN": 0.08, "HSE06": 0.1, "PBEsol": 0.09}, "initial-state_part_in_r²SCAN_eV": 0.05, "final-state_part_in_r²SCAN_eV": 0.03}], "in_r²SCAN": {"bader_charge_without_and_with_the_hole_e": [2.65, 2.8], "range_of_the_like_atoms'_initial-state_shifts_from_this_one_eV": [-0.07, 0.16], "correction_for_the_hole's_images_already_included_eV": 2.43}}, {"line": "O 1s", "atom": "O9", "which_is": "surface O bonded to Hf, and to C of the species", "atoms_like_it_with_itself": 1, "bond_lengths_ang": {"Hf": [2.23], "species C": [1.28]}, "height_over_the_clean_face's_outermost_heavy_atom_ang": 0.6, "doubt": "Its energy was slow to settle, probably as electrons drifted into a level that the hole pulls down. So every functional's value may include some or all of that transfer, and a measured line may be split, or lie higher. ", "binding_energy_eV": {"r²SCAN": 536.57, "HSE06": 536.55, "PBEsol": 536.64}, "shifts": [{"from": "the substrate's own line", "eV": {"r²SCAN": 1.37, "HSE06": 1.35, "PBEsol": 1.29}, "initial-state_part_in_r²SCAN_eV": 0.81, "final-state_part_in_r²SCAN_eV": 0.56}], "in_r²SCAN": {"bader_charge_without_and_with_the_hole_e": [-1.24, -0.74], "correction_for_the_hole's_images_already_included_eV": 2.68}}, {"line": "O 1s", "atom": "O10", "which_is": "surface O bonded to 2 H and Hf", "atoms_like_it_with_itself": 1, "bond_lengths_ang": {"H": [0.97, 0.97], "Hf": [2.26]}, "hydrogen_bonds": ["donated to O, 2.04 Å from the H"], "height_over_the_clean_face's_outermost_heavy_atom_ang": 0.2, "binding_energy_eV": {"r²SCAN": 539.53, "HSE06": 539.55, "PBEsol": 539.36}, "shifts": [{"from": "the substrate's own line", "eV": {"r²SCAN": 4.32, "HSE06": 4.35, "PBEsol": 4.02}, "initial-state_part_in_r²SCAN_eV": 2.29, "final-state_part_in_r²SCAN_eV": 2.03}], "in_r²SCAN": {"bader_charge_without_and_with_the_hole_e": [-1.31, -0.88], "correction_for_the_hole's_images_already_included_eV": 2.61}}], "agreement_of_the_functionals": {"shifts_whose_sign_they_agree_on": 13, "shifts_whose_sign_they_disagree_on": 0, "other_shifts_within_0.1_eV_of_zero_in_one_or_more": 1, "their_mean_span": "0.14 eV, or 7% of the shifts' mean size"}, "clean_face's_top_atoms'_binding_energies_in_r²SCAN_eV": ["O bonded to H and Hf, 0.0 Å deep: 535.96", "Hf bonded to 7 O, 1.9 Å deep: 21.28", "Hf bonded to 7 O, 2.2 Å deep: 21.59", "O bonded to H and 2 Hf, 0.6 Å deep: 536.22", "O bonded to 3 Hf, 1.3 Å deep: 534.75", "O bonded to 3 Hf, 1.2 Å deep: 535.15", "Hf bonded to 6 O, 1.9 Å deep: 21.52", "O bonded to 4 Hf, 2.8 Å deep: 535.51", "O bonded to 3 Hf, 2.0 Å deep: 534.75", "O bonded to 3 Hf, 1.7 Å deep: 535.11", "O bonded to 3 Hf, 3.2 Å deep: 535.19"], "structure": {"about": "In Å, with z along the outward normal. The atoms with lines are numbered, and the rest of the species and the slab's nearest atoms follow.", "cell_ang": [[11.87, 0.0, 0.0], [-4.945, 11.033, 0.0], [0.0, 0.0, 25.0]], "atoms": ["Cr1 0.00 0.00 0.00", "O2 -0.20 1.35 -2.64", "C3 -0.77 1.26 -1.45", "O4 2.29 -1.43 -1.34", "O5 0.80 -1.81 2.29", "O6 -1.97 1.18 2.01", "C7 1.21 1.40 0.20", "Hf8 -2.56 -1.72 -3.83", "O9 -1.81 2.00 -1.39", "O10 1.00 4.19 -1.77", "C -1.25 0.76 1.23", "C 1.36 -0.85 -0.91", "C -1.27 -1.08 -0.81", "O -2.07 -1.65 -1.42", "O 1.96 2.29 0.16", "C 0.50 -1.12 1.43", "H 0.14 3.86 -1.48", "H 1.68 3.75 -1.24", "O -2.51 -1.94 -5.84", "Hf 0.73 0.40 -4.28", "O -0.51 -1.16 -3.78", "O -2.96 0.32 -3.39", "O -3.80 -3.30 -3.14", "O -1.45 -3.54 -3.95", "Hf -2.08 2.26 -3.58", "O -4.63 -1.27 -4.60", "Hf 1.23 4.39 -4.01", "H 1.08 -3.67 -1.46", "Hf 3.56 -1.44 -3.58", "O -1.00 1.37 -5.10", "O -0.74 3.84 -3.75", "O 3.19 4.01 -3.26", "O 2.50 0.47 -3.21", "O 2.63 -3.40 -3.36", "O 1.65 2.43 -4.65", "O 0.13 6.20 -3.74", "H -4.50 0.09 -1.40", "O 0.28 -3.62 -2.00", "O -3.14 4.14 -3.15", "O 5.26 -2.22 -2.58"]}, "run_times": ["the ground state of a slab in VASP, in PBEsol and then r²SCAN and then HSE06, with its answer to a field (139 atoms): 4,104 s on 16 vCPUs (AMD EPYC).", "a core hole of a slab in VASP, in PBEsol and then r²SCAN and then HSE06, 10 runs (139 atoms): 2,196 to 3,710 s each on 16 vCPUs (AMD EPYC, Intel Xeon)."]}